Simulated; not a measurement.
{"formula": "La2CoCuN", "space_group": "P4/mmm", "property": "Bader charges", "method": {"name": "r²SCAN, with Bader's analysis of the density", "program": "our DFT code", "known_error": "In our tests on over 100 crystals, our DFT code's and VASP's mean charges of an element differed by 0.01 e in the median, and by about 0.3 e at most, in perchlorates, where our DFT code's match a calculation with all the electrons."}, "notes": ["A Bader charge is not an oxidation state: in a salt it's usually smaller, and in an alloy it also counts how the atoms share the space.", "Our own script averages the atoms' charges, and gives any maximum of the density on a bond between two like atoms of a non-metal or metalloid to those atoms.", "Electrons between the atoms, as in an electride, count as an atom's unless the density has a maximum there.", "The remaining notes are on the crystal's structure and ground state.", "r²SCAN can give a metal moments that are too large, or that the real one lacks, and can choose the wrong order."], "structure": {"cell": {"a": 5.209, "c": 3.644}, "sites": [["La", "2e", 0, 0.5, 0.5], ["Co", "1a", 0, 0, 0], ["Cu", "1c", 0.5, 0.5, 0], ["N", "1b", 0, 0, 0.5]], "relaxed_in": "r²SCAN", "starting_structure": "a calculated one from the Alexandria database"}, "values": {"mean_charges_e": {"La": 1.4, "Co": -0.06, "Cu": -1.15, "N": -1.6}, "mean_basin_volumes_Å3": {"La": 22.4, "Co": 17.3, "Cu": 24.8, "N": 12.0}}, "ground_state": {"method": "r²SCAN", "program": "our DFT code", "energy_above_hull_meV_per_atom": 114, "magnetic_order": "antiferromagnetic"}, "run_times": {"this_property": ["Our DFT code, r²SCAN single point with Bader charges (10 atoms, 420 k-points, spin-polarised): 42 s on 16 vCPUs (Intel Xeon)."]}}